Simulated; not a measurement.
{"formula": "ZnSnO3", "space_group": "R-3", "property": "core-level shift in X-ray photoemission", "of": {"line": "Zn 2p", "reference": "zinc, in space group 194"}, "method": {"name": "r²SCAN without spin–orbit coupling, with a core electron taken out of one atom in a supercell of 80 atoms, and the valence electrons relaxed (ΔSCF). Our own script subtracts the reference crystal's result", "program": "VASP 6.6.1, with our DFT code and pydefect 0.10.1 for a charged supercell's images", "known_error": "In our tests on 16 lines of oxides with a gap, 11 shifts were 0.4 to 1.5 eV above the measured ones, by 1.1 on average, and the others, which were Ti's and those of the narrow-gap Bi₂O₂Se, were up to 0.8 below them."}, "notes": ["The hole leaves the supercell charged. The screening part includes a correction of +0.50 eV for its periodic images, with the electrons' permittivity of 4.1 to 4.4 that our DFT code gives in r²SCAN.", "Counted from the valence band's top, as the known error's measurements of such crystals are too, a shift tells as much of that top as of the atom's charge. Counted from the Fermi level, as most spectra are, the line would lie higher by up to that top's real distance from the conduction band. The top is r²SCAN's, whose error differs between kinds of state, so a small shift between two crystals with unlike tops may be the functional's.", "A positive shift is a higher binding energy than the reference's. The initial-state part is from the level's depth in the ground state, and the screening part is positive where the hole is screened less well than in the reference. Satellites, vibrations and surfaces are left out.", "The level's depth is from the crystal's own cell, and the screening part from two runs of the supercell with the same settings, with the hole and without. There the hole's atom is a species of its own, and the others may have softer PAW files.", "The reference was calculated at its measured structure.", "The remaining notes are on the crystal's structure and ground state.", "A real form can lie above another if it is made at high pressure or temperature. DFT can also misrank two forms, as r²SCAN puts rutile above anatase, and hcp Co above bcc.", "The gap of an oxide of Zn, Cd, In or tetravalent Sn in r²SCAN is often half the real one."], "caution": "The crystal's structure or ground state is in some doubt; see the notes after the results.", "structure": {"cell": {"a": 5.3, "c": 14.058}, "sites": [["Zn", "6c", 0, 0, 0.1351], ["Sn", "6c", 0, 0, 0.3503], ["O", "18f", 0.0074, 0.3061, 0.2519]], "relaxed_in": "r²SCAN", "starting_structure": "a calculated one from the Materials Project"}, "values": {"binding_energy_from_the_valence_band_top_eV": 1019.43, "binding_energy_shift_eV": -2.37, "initial_state_part_eV": -4.61, "screening_part_eV": 2.24, "counted_from": "the valence band's top", "reference_counted_from": "the Fermi level"}, "ground_state": {"method": "r²SCAN", "program": "our DFT code", "energy_above_hull_meV_per_atom": 55, "magnetic_order": "none"}, "notes_on_the_results": {"notes": ["The remaining notes are on the crystal's structure and ground state.", "Another structure of this formula, one from the Materials Project in space group R3c, lies 23 meV per atom below the crystal."]}, "run_times": {"this_property": ["Our DFT code, r²SCAN DFPT permittivity and Born charges with their ground state (10 atoms, 196 k-points, further k-points of its own for the field's response): 27 s on 16 vCPUs (AMD EPYC).", "pydefect, image-charge correction: 2 s on 4 vCPUs (Intel Xeon).", "Its runs, timed or not, include those on its reference."]}}